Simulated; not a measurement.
{"formula": "Ca4InAl", "space_group": "C2/c", "property": "relaxed structure and formation energy", "method": {"name": "r²SCAN", "program": "dft", "known_error": "On alloys and other crystals with few anions or none in our tests, it missed measured formation enthalpies by 0.05 eV per atom and volumes by 1.5% on average. Its competing phases and elements may have used any of our builds. Put on one zero, their energies agreed within 0.13 meV per atom in nine of ten, but about one magnetic run in fifty ended in another state."}, "notes": ["A learned potential took the relaxation's first steps, and DFT finished it. No distortion of lower symmetry was looked for, except any that an order of spins or orbitals brings, so the crystal may be unstable against one.", "The hull is built from a list of measured and predicted phases of these elements, in the same method. Most of those were relaxed by a learned potential and then loosely by DFT, which in a few left the potential's cell as it was.", "The states at the Fermi level are averaged over about 0.1 eV.", "A label such as Ca1 counts that element's sites, in the structure's order.", "The formation energy is relative to fcc Ca, tetragonal In and fcc Al.", "Our list of phases has no other structure of this formula, so none was compared."], "structure": {"cell": {"a": 9.538, "b": 14.671, "c": 5.899, "beta": 110.02}, "sites": [["Ca", "8f", 0.1225, 0.1787, 0.0698], ["Ca", "8f", 0.194, 0.4291, 0.3389], ["In", "4e", 0, 0.6343, 0.25], ["Al", "4e", 0, 0.0027, 0.25]], "relaxed_in": "r²SCAN", "before_relaxation": {"source": "a calculated one from the Alexandria database", "space_group": "C2/c", "cell": {"a": 9.526, "b": 14.607, "c": 5.942, "beta": 109.81}, "sites": [["Ca", "8f", 0.1205, 0.1787, 0.0681], ["Ca", "8f", 0.1963, 0.427, 0.3418], ["In", "4e", 0, 0.6324, 0.25], ["Al", "4e", 0, 0.0017, 0.25]]}}, "values": {"formation_energy_eV_per_atom": -0.296, "energy_above_hull_meV_per_atom": 62, "cohesive_energy_eV_per_atom": 2.68, "band_gap_eV": 0.0, "states_at_fermi_level_per_eV_per_atom": 0.42, "unenhanced_sommerfeld_coefficient_mJ_per_K2_per_mol_of_atoms": 0.98, "density_g_per_cm3": 2.59, "volume_Å3_per_atom": 32.32, "magnetic_order": "none", "dimensions_of_bonding": 3, "is_polar": false, "nearest_neighbours_Å": {"Al–Al": 2.95, "Ca–Al": 3.16, "Ca–In": 3.31}, "neighbours": {"Ca1": "2 Al at 3.16 and 3.24 Å, 2 In at 3.31 and 3.45 Å and 8 Ca at 3.51 to 4.15 Å", "Ca2": "2 Al at 3.25 and 3.32 Å, 3 In (1 at 3.46, 1 at 3.48 and 1 at 3.64 Å) and 8 Ca at 3.48 to 4.15 Å", "In": "10 Ca at 3.31 to 3.64 Å", "Al": "2 Al at 2.95 Å and 8 Ca at 3.16 to 3.32 Å"}, "lowest_mixture_of_other_formulas": [{"formula": "Ca8In3", "space_group": "P-1", "share_of_atoms": 0.611, "formation_energy_eV_per_atom": -0.423, "structure_is_from": "the Materials Project"}, {"formula": "Ca4Al5", "space_group": "P6_3/mmc", "share_of_atoms": 0.214, "formation_energy_eV_per_atom": -0.315, "structure_is_by_analogy": true}, {"formula": "Ca8Al3", "space_group": "P-1", "share_of_atoms": 0.175, "formation_energy_eV_per_atom": -0.185, "structure_is_from": "the Materials Project"}], "energy_above_that_mixture_meV_per_atom": 62}, "notes_on_the_results": {"notes": ["No lower state came from starting with parallel or opposed spins."]}, "run_times": {"relaxation_and_ground_state": ["The learned potential PET-MAD, first guess at the structure, which DFT may not use (12 atoms): 12 s on 4 vCPUs (AMD EPYC).", "r²SCAN single point, 4 runs (12 atoms): from 12 s (96 k-points, light settings) to 54 s (24 k-points, spin-polarised) on 4 vCPUs (AMD EPYC), summing to 1.7 min.", "r²SCAN single point, 6 runs: from 15 s (12 atoms, 96 k-points, spin-polarised, light settings) to 24 s (24 atoms, 48 k-points, spin-polarised, light settings) on 16 vCPUs (AMD EPYC), summing to 1.9 min.", "r²SCAN relaxation, 2 runs (12 atoms): 16 s (112 k-points, 5 steps) and 30 s (256 k-points, 6 steps) on 16 vCPUs (AMD EPYC).", "r²SCAN single point with band energies (12 atoms, 128 k-points, bands at 184 k-points): 14 s on 16 vCPUs (AMD EPYC).", "Together these used 53 vCPU-minutes."]}}